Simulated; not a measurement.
{"formula": "BaMnGaF7", "space_group": "C2/c", "property": "electronic permittivity and Born charges", "method": {"name": "HSE06 perturbation theory, with the ions held, on the structure from r²SCAN+U (U = 1.7 eV on Mn), in its magnetic order", "program": "dft", "known_error": "In our tests of HSE06 on 15 magnetic insulators, beside four in which it gave no value or didn't finish, the electronic permittivity was typically 6% from the measured one, and no crystal's mean error was much over 10%, except in two compounds of Eu, whose values were 20 and 51% too high."}, "notes": ["The indices and the reflectance, at normal incidence, hold well below the gap and above the vibrations, and the polarisability is by Clausius and Mossotti's relation. A single permittivity is a mean over directions, and the single index and the reflectance follow from the mean electronic permittivity. The principal indices are listed lowest first, and the birefringence is their spread.", "Tensors have x along a and y in the plane of a and b, and a Born tensor is that of the atom at its site's listed position, with a row for each direction of the field. An element's sites are numbered in the structure's order.", "The structure's stability wasn't tested in HSE06.", "The remaining notes are on the crystal's structure and ground state.", "In our tests on five chlorides and bromides, the gap in r²SCAN with a U was up to 1.5 eV too narrow. We have tested no fluoride, whose gap may be several eV too narrow.", "r²SCAN+U can choose the wrong magnetic order, or give one to a crystal that really has none."], "values": {"electronic_permittivity": 2.31, "refractive_index": 1.52, "principal_refractive_indices": [1.515, 1.518, 1.522], "birefringence": 0.007, "reflectance_below_the_gap": 0.042, "electronic_polarisability_Å3_per_formula_unit": 9.65, "electronic_permittivity_tensor": [[2.3, 0, 0], [0, 2.31, 0], [0, 0, 2.32]], "born_charges_e": [{"site": "Ba", "mean": 2.67, "tensor": [[2.77, -0.02, 0], [-0.04, 2.65, 0.01], [0.01, 0.05, 2.58]]}, {"site": "Mn1", "mean": 2.39, "tensor": [[2.33, -0.03, -0.01], [0.07, 2.42, 0.11], [-0.05, 0.17, 2.43]]}, {"site": "Mn2", "mean": 2.43, "tensor": [[2.18, 0, -0.04], [0, 2.52, 0], [-0.03, 0, 2.59]]}, {"site": "Ga", "mean": 3.01, "tensor": [[2.94, 0.01, 0.03], [0.05, 3.02, 0.02], [0.02, -0.02, 3.08]]}, {"site": "F1", "mean": -1.13, "tensor": [[-1.4, 0.08, -0.08], [0.05, -1.05, 0.2], [-0.08, 0.2, -0.94]]}, {"site": "F2", "mean": -1.19, "tensor": [[-1.04, -0.26, 0.03], [-0.26, -1.04, 0.05], [0.01, 0.04, -1.48]]}, {"site": "F3", "mean": -1.14, "tensor": [[-0.97, -0.34, 0.07], [-0.34, -1.21, 0.21], [0.06, 0.18, -1.25]]}, {"site": "F4", "mean": -1.12, "tensor": [[-0.99, -0.16, -0.08], [-0.14, -1.28, -0.26], [-0.07, -0.26, -1.1]]}, {"site": "F5", "mean": -1.19, "tensor": [[-1.19, -0.1, 0.11], [-0.15, -1.22, 0.22], [0.13, 0.21, -1.14]]}, {"site": "F6", "mean": -1.18, "tensor": [[-1.11, 0.1, 0.05], [0.07, -1.08, -0.02], [0.04, -0.01, -1.35]]}, {"site": "F7", "mean": -1.14, "tensor": [[-1.27, 0.14, -0.1], [0.11, -1.25, -0.02], [-0.08, -0.02, -0.89]]}]}, "structure": {"cell": {"a": 13.787, "b": 5.285, "c": 14.646, "beta": 91.2}, "sites": [["Ba", "8f", 0.1901, 0.4554, 0.1212], ["Mn", "4a", 0, 0, 0], ["Mn", "4e", 0, 0.9547, 0.25], ["Ga", "8f", 0.1192, 0.4955, 0.8744], ["F", "8f", 0.0059, 0.3892, 0.6586], ["F", "8f", 0.0572, 0.0847, 0.1286], ["F", "8f", 0.0815, 0.3312, 0.4807], ["F", "8f", 0.1201, 0.2209, 0.2976], ["F", "8f", 0.1291, 0.1989, 0.9527], ["F", "8f", 0.1643, 0.2855, 0.7777], ["F", "8f", 0.2483, 0.443, 0.4114]], "relaxed_in": "r²SCAN+U (U = 1.7 eV on Mn)", "starting_structure": "a measured one from the Crystallography Open Database"}, "ground_state": {"method": "r²SCAN+U", "program": "dft", "energy_above_hull_meV_per_atom": 0, "magnetic_order": "ferrimagnetic"}, "notes_on_the_results": {"notes": ["The remaining notes are on the crystal's structure and ground state.", "Its opposed Mn moments are equal, as in an antiferromagnet, and it counts as ferrimagnetic only because no symmetry relates their sites."]}, "run_times": {"this_property": ["HSE06 single point (40 atoms, 9 k-points, spin-polarised): 87 s on 16 vCPUs (AMD EPYC).", "HSE06 DFPT permittivity and Born charges with their ground state (40 atoms, 9 k-points, further k-points of its own for the field's response, spin-polarised): 7.2 min on 32 vCPUs (AMD EPYC).", "Together these used 4.3 vCPU-hours."]}}